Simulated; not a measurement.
{"formula": "Cs5NpSe6", "space_group": "C2/m", "property": "magnetic ground state among collinear orders", "method": {"name": "r²SCAN+rVV10", "program": "dft", "known_error": "On compounds of Ce, Yb and the actinides in our tests, it told rightly whether a magnet has a net moment or is an antiferromagnet in 29 of 41, and gave moments to 30 of 43 that have no magnetic order."}, "notes": ["The moments are spins alone, and a site's is that within a sphere whose radius is about 0.4 of its atom's shortest bond.", "A label such as Se1 counts that element's sites, in the structure's order.", "The values with spin–orbit coupling rest on a further run, with no atom moved and the spins started along c. All the others leave it out. A small change in an actinide's spin doesn't show that the coupling matters little.", "A partly filled 5f shell has several states in r²SCAN, and a calculation can end in one that is up to 0.1 eV per atom above the lowest, with another gap and another ranking of the magnetic orders.", "The moments on neptunium are the spins alone, without the orbital moment, which opposes the spin and is usually as large or larger. The real moments on neptunium, and their order, may be quite different, or they may vanish.", "r²SCAN+rVV10 can give a metal moments that are too large, or that the real one lacks, and can choose the wrong order."], "caution": "Some of these results are doubtful; see the notes after them.", "structure": {"cell": {"a": 8.661, "b": 14.542, "c": 8.166, "beta": 110.18}, "sites": [["Cs", "2a", 0, 0, 0], ["Cs", "4g", 0, 0.3126, 0], ["Cs", "4h", 0, 0.1613, 0.5], ["Np", "2d", 0, 0.5, 0.5], ["Se", "4i", 0.3221, 0, 0.7133], ["Se", "8j", 0.1964, 0.3681, 0.6992]], "relaxed_in": "r²SCAN+rVV10", "starting_structure": "a calculated one from the Alexandria database"}, "values": {"magnetic_order": "antiferromagnetic", "kind_of_order_is_decided_in_this_method": false, "net_moment_μB_per_formula_unit": 0.0, "site_moments_μB": {"Np": [2.18, -2.18], "Se1": [0.26, -0.26], "Se2": [0.23, -0.23]}, "with_spin_orbit": {"sizes_of_spin_moments_μB": {"Np": 1.92, "Se": 0.21}}, "without_it_on_the_same_k_points": {"sizes_of_spin_moments_μB": {"Np": 2.18, "Se": 0.24}}, "list_of_orders": [{"order": "the ground state's order (spins opposed in none of the Np–Np pairs at 8.16 Å and all at 8.41 Å)", "energy_meV_per_magnetic_atom": -391}, {"order": "spins opposed in all of the Np–Np pairs at 8.16 Å and none at 8.41 Å", "energy_meV_per_magnetic_atom": -384}, {"order": "spins opposed in none of the Np–Np pairs at 8.16 Å and half at 8.41 Å", "energy_meV_per_magnetic_atom": -383}, {"order": "spins opposed in all of the Np–Np pairs at 8.16 Å and half at 8.41 Å", "energy_meV_per_magnetic_atom": -373}, {"order": "parallel spins on Np (1.2 μB on Np)", "energy_meV_per_magnetic_atom": 0}]}, "ground_state": {"method": "r²SCAN+rVV10", "program": "dft", "energy_above_hull_meV_per_atom": 117}, "notes_on_the_results": {"notes": ["By their coarse meshes of k-points, the list's energies can be several meV off.", "The magnetic order is undecided, since a last start reached a state below the one that is given, and no other orders were tried there. Spins are parallel out to 8.17 Å, and opposed in all of the Np–Np pairs at 8.46 Å and in none at 8.66 Å. The spins form alternating (010) layers, 7.3 Å apart.", "This is the lowest state, but for one that is told of below, found from eight collinear starts. The list's distances and energies, per Np, are from rougher runs with fewer k-points, on the structure relaxed from parallel spins. With the two compared states relaxed and with the full k-points, this state lies 425 meV per Np below the state whose large Np spins are parallel. The list leaves out further states, from −370 up.", "Started afresh as the opposed orders were, parallel spins lie at −399 meV per Np too, with another filling of the orbitals. So the differences from parallel spins in the list aren't couplings of the spins, and the order is in doubt.", "Relaxed from the opposed order's symmetrised structure and larger moments, the crystal reaches a state with parallel spins that lies 8.9 meV per Np below the state that is given.", "The ground state's Fermi level lies about 0.2 eV below a gap of about 0.7 eV, with 2 holes between them for every 24 atoms. r²SCAN puts the filled 5f levels of neptunium too high and the empty ones too low, which can close a gap."]}}